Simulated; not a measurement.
{"formula": "NiPt2Zn", "space_group": "Cmmm", "property": "Bader charges", "method": {"name": "r²SCAN, with Bader's analysis of the density", "program": "our DFT code", "known_error": "In our tests on over 100 crystals, our DFT code's and VASP's mean charges of an element differed by 0.01 e in the median, and by about 0.3 e at most, in perchlorates, where our DFT code's match a calculation with all the electrons."}, "notes": ["A Bader charge is not an oxidation state: in a salt it's usually smaller, and in an alloy it also counts how the atoms share the space.", "Our own script averages the atoms' charges, and gives any maximum of the density on a bond between two like atoms of a non-metal or metalloid to those atoms.", "Electrons between the atoms, as in an electride, count as an atom's unless the density has a maximum there.", "The values leave out spin–orbit coupling.", "The remaining notes are on the crystal's structure and ground state.", "r²SCAN can give a metal moments that are too large, or that the real one lacks, and can choose the wrong order."], "caution": "The crystal's structure or ground state is in some doubt; see the notes after the results.", "structure": {"cell": {"a": 5.559, "b": 7.02, "c": 2.787}, "sites": [["Ni", "2a", 0, 0, 0], ["Pt", "4f", 0.25, 0.25, 0.5], ["Zn", "2b", 0.5, 0, 0]], "relaxed_in": "r²SCAN", "starting_structure": "a calculated one from the Alexandria database"}, "values": {"mean_charges_e": {"Ni": 0.4, "Pt": -0.55, "Zn": 0.69}, "mean_basin_volumes_Å3": {"Ni": 10.2, "Pt": 17.2, "Zn": 9.7}}, "ground_state": {"method": "r²SCAN", "program": "our DFT code", "energy_above_hull_meV_per_atom": 6, "magnetic_order": "ferromagnetic", "kind_of_order_is_decided_in_this_method": false}, "notes_on_the_results": {"notes": ["The remaining notes are on the crystal's structure and ground state.", "The magnetic order is undecided, since the lowest states are too close to rank with confidence."]}, "run_times": {"this_property": ["Our DFT code, r²SCAN single point with Bader charges (4 atoms, 4,000 k-points, spin-polarised): 53 s on 16 vCPUs (AMD EPYC)."]}}